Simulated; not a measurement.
{"formula": "Cs2LiPO4", "space_group": "Cmc2_1", "property": "large polarons", "method": {"name": "r²SCAN, by Fröhlich's model and Feynman's solution of it, from the band masses, the Born charges and the vibrations at Γ", "program": "dft", "known_error": "In our tests on six simple semiconductors and halides, the electrons' coupling lay within 20% of the value that follows from measurements in five (listed by Devreese, arXiv:cond-mat/0004497) and was half of it in CuCl (whose measured phonon we took from memory), and holes, edges of d or f bands and compounds of Pb, Bi or Po weren't tested."}, "notes": ["Masses are in electron masses, at the polar phonons' energy from each band edge, and α is the Fröhlich coupling. The model leaves out short-range forces, which can trap a carrier whatever its α.", "Here k is in the reciprocal vectors of the cell that is given.", "The remaining notes are on the crystal's structure and ground state.", "The gap in r²SCAN is typically 20 to 30% too narrow, by our tests."], "values": {"electron_frohlich_coupling": 3.44, "electron_polaron_binding_meV": 126, "electron_polaron_mass_m_e": 0.96, "hole_frohlich_coupling": 17.6, "hole_polaron_binding_meV": null, "hole_polaron_mass_m_e": null, "mean_longitudinal_polar_phonon_meV": 35}, "structure": {"cell": {"a": 5.831, "b": 12.094, "c": 8.043}, "sites": [["Cs", "4a", 0, 0.0746, 0], ["Cs", "4a", 0, 0.3962, 0.1411], ["Li", "4a", 0, 0.209, 0.4114], ["P", "4a", 0, 0.2957, 0.697], ["O", "4a", 0, 0.1705, 0.6522], ["O", "4a", 0, 0.358, 0.5282], ["O", "8b", 0.2177, 0.3253, 0.7976]], "relaxed_in": "r²SCAN", "starting_structure": "a calculated one from the Open Quantum Materials Database"}, "ground_state": {"method": "r²SCAN", "program": "dft", "energy_above_hull_meV_per_atom": 0, "magnetic_order": "none"}, "notes_on_the_results": {"notes": ["ε∞ is 2.65 and ε₀ is 7.42, and 1/ε∞ − 1/ε₀, as a mean over directions, is 0.242. The longitudinal polar modes that screen most lie between 17 and 131 meV. One mean stands for them only roughly.", "Electrons, at Γ: the conductivity mass is 0.45, and α uses ⟨√m⟩² = 0.44. Summed over the polar modes, α is 3.44, and with a mean phonon of 35 meV the length √(ħ/2mω) is 15.7 Å. The polaron is bound by 126 meV, and its mass is 0.96.", "Holes, at the zone-boundary point k = (0, 1, 0): the conductivity mass is 5.9, and α uses ⟨√m⟩² = 11. Summed over the polar modes, α is 17.60, and with a mean phonon of 34 meV the length √(ħ/2mω) is 3.3 Å. The polaron is bound by 1200 meV, and its mass is 27000. With the band's anisotropy, the coupling adds to the polaron's mass, to first order, as α = 28.81 would in a round band. By direction and band, the masses run from about 2.2 to 270 or more, so one mass stands for them only roughly. The polaron's binding and mass count as no value, since so strongly coupled a carrier may well trap itself and hop, which a large polaron's model doesn't describe. Many carriers would lie further from the edge than the band was followed, so the conductivity mass and the polaron's mass are rough.", "Each band within 0.12 eV of an edge is calculated out to 0.4 Å⁻¹ from it, and interpolated smoothly between the calculated directions. The conductivity mass is from the carriers' mean squared speed in those bands, by Boltzmann's weights. Their kT is set to two fifths of the phonons' energy, so that a parabolic band's current would be carried at that energy.", "For the coupling and the range of masses, a band is taken as a parabola in each direction, which understates α and the polaron's mass where it flattens further out. Where it doesn't reach the phonons' energy, the parabola is fitted where it comes nearest to that, and is rough. In the coupling, a split-off band counts by its Boltzmann factor at 300 K, or is left out if it's over 0.04 eV away and flat in some direction. A polaron's mass is the conductivity mass times the factor that Feynman's whole solution gives for the ellipsoid that best fits its band."]}, "run_times": {"this_property": ["r²SCAN DFPT Γ-point phonons, permittivity and Born charges with their ground state (16 atoms, 45 k-points, further k-points of its own for the field's response): 37 s on 16 vCPUs (AMD EPYC).", "r²SCAN single point with band energies, 2 runs (16 atoms, 45 k-points, bands at 56 k-points): 7 to 10 s each on 16 vCPUs (AMD EPYC).", "r²SCAN single point with band energies (16 atoms, 45 k-points, bands at 169 k-points): 2.1 min on 4 vCPUs (Intel Xeon).", "Together these used 23 vCPU-minutes."]}}